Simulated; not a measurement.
{"formula": "La4ScAg5", "space_group": "P4/mmm", "property": "relaxed structure and formation energy", "method": {"name": "r²SCAN", "program": "dft", "known_error": "On alloys and other crystals with few anions or none in our tests, it missed measured formation enthalpies by 0.05 eV per atom and volumes by 1.5% on average. Its competing phases and elements may have used any of our builds. Put on one zero, their energies agreed within 0.13 meV per atom in nine of ten, but about one magnetic run in fifty ended in another state."}, "notes": ["A learned potential took the relaxation's first steps, and DFT finished it. No distortion of lower symmetry was looked for, except any that an order of spins or orbitals brings, so the crystal may be unstable against one.", "The hull is built from a list of measured and predicted phases of these elements, in the same method. Most of those were relaxed by a learned potential and then loosely by DFT, which in a few left the potential's cell as it was.", "In our tests the cohesive energies of 22 transition metals missed by 0.4 eV per atom on average, and a compound carries its elements' errors in proportion.", "The states at the Fermi level are averaged over about 0.1 eV.", "A label such as La1 counts that element's sites, in the structure's order.", "The formation energy is relative to double hcp La, hcp Sc (ferromagnetic in r²SCAN, unlike the real metal; the moments lower that metal by about 40 meV per Sc atom) and fcc Ag.", "Our list of phases has no other structure of this formula, so none was compared."], "values": {"formation_energy_eV_per_atom": -0.24, "energy_above_hull_meV_per_atom": 28, "cohesive_energy_eV_per_atom": 3.65, "band_gap_eV": 0.0, "states_at_fermi_level_per_eV_per_atom": 0.85, "unenhanced_sommerfeld_coefficient_mJ_per_K2_per_mol_of_atoms": 2.01, "density_g_per_cm3": 7.27, "volume_Å3_per_atom": 26.02, "magnetic_order": "none", "dimensions_of_bonding": 3, "is_polar": false, "nearest_neighbours_Å": {"Ag–Ag": 2.95, "Sc–Ag": 3.0, "La–Ag": 3.28}, "neighbours": {"La1": "8 Ag (4 at 3.29 and 4 at 3.35 Å), 1 Sc at 3.57 Å and 5 La (4 at 3.69 and 1 at 3.99 Å)", "La2": "8 Ag at 3.28 Å and 6 La (4 at 3.69, 1 at 3.98 and 1 at 3.99 Å)", "Sc": "8 Ag at 3.00 Å, 2 La at 3.57 Å and 4 Sc at 3.69 Å", "Ag1": "8 La at 3.28 Å and 4 Ag at 3.69 Å", "Ag2": "5 Ag (1 at 2.95 and 4 at 3.69 Å), 4 Sc at 3.00 Å and 4 La at 3.35 Å", "Ag3": "8 La (4 at 3.28 and 4 at 3.29 Å) and 4 Ag at 3.69 Å"}, "lowest_mixture_of_other_formulas": [{"formula": "LaAg", "space_group": "Pnma", "share_of_atoms": 0.8, "formation_energy_eV_per_atom": -0.268, "structure_is_by_analogy": true}, {"formula": "ScAg", "space_group": "Pm-3m", "share_of_atoms": 0.2, "formation_energy_eV_per_atom": -0.266, "structure_is_from": "the Materials Project"}], "energy_above_that_mixture_meV_per_atom": 28}, "structure": {"cell": {"a": 3.691, "c": 19.095}, "sites": [["La", "2g", 0, 0, 0.1871], ["La", "2g", 0, 0, 0.3959], ["Sc", "1a", 0, 0, 0], ["Ag", "1d", 0.5, 0.5, 0.5], ["Ag", "2h", 0.5, 0.5, 0.0773], ["Ag", "2h", 0.5, 0.5, 0.2921]], "relaxed_in": "r²SCAN", "before_relaxation": {"source": "a calculated one from the Alexandria database", "space_group": "P4/mmm", "cell": {"a": 3.68, "c": 19.386}, "sites": [["La", "2g", 0, 0, 0.1879], ["La", "2g", 0, 0, 0.3962], ["Sc", "1a", 0, 0, 0], ["Ag", "1d", 0.5, 0.5, 0.5], ["Ag", "2h", 0.5, 0.5, 0.0783], ["Ag", "2h", 0.5, 0.5, 0.2925]]}}, "notes_on_the_results": {"notes": ["Weak moments appear on a coarse mesh of k-points, but the finest leaves only a net 0.06 μB in its cell of 10 atoms, which counts as a trace."]}, "run_times": {"relaxation_and_ground_state": ["The learned potential PET-MAD, first guess at the structure, which DFT may not use (10 atoms): 14 s on 4 vCPUs (AMD EPYC).", "r²SCAN single point, 13 runs (10 atoms): from 15 s (128 k-points, light settings) to 53 s (128 k-points, spin-polarised, light settings) on 4 vCPUs (AMD EPYC), summing to 6.5 min.", "r²SCAN single point, 5 runs (spin-polarised): from 21 s (20 atoms, 81 k-points, light settings) to 35 s (20 atoms, 64 k-points, light settings) on 16 vCPUs (AMD EPYC), summing to 2.1 min.", "r²SCAN relaxation, 4 runs (10 atoms): from 18 s (392 k-points, 5 steps) to 51 s (392 k-points, spin-polarised, 5 steps) on 16 vCPUs (AMD EPYC), summing to 2.2 min.", "r²SCAN single point with band energies (10 atoms, 162 k-points, bands at 100 k-points): 11 s on 16 vCPUs (AMD EPYC).", "Together these used 99 vCPU-minutes."]}}